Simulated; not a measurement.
{"formula": "PbGeS3", "space_group": "P2_1/c", "property": "relaxed structure and formation energy", "method": {"name": "r²SCAN+rVV10", "program": "dft", "known_error": "On layered crystals in our tests, it missed measured formation enthalpies by 0.08 eV per atom and volumes by 1.9% on average. Its competing phases and elements may have used any of our builds. Put on one zero, their energies agreed within 0.13 meV per atom in nine of ten, but about one magnetic run in fifty ended in another state."}, "notes": ["A learned potential took the relaxation's first steps, and DFT finished it. No distortion of lower symmetry was looked for, except any that an order of spins or orbitals brings, so the crystal may be unstable against one.", "The values with spin–orbit coupling rest on a further run, with no atom moved. All the others leave it out. In our tests on four compounds of Pb, formation energies lay 0.12 eV per atom below measured enthalpies on average without the coupling, and 0.03 below with it.", "The hull is built from a list of measured and predicted phases of these elements, in the same method. Most of those were relaxed by a learned potential and then loosely by DFT, which in a few left the potential's cell as it was.", "Without spin–orbit coupling, which lowers free atoms of Tl, Pb, Bi and Po, the cohesive energy is too high.", "A label such as S1 counts that element's sites, in the structure's order.", "The formation energy is relative to fcc Pb, diamond Ge and orthorhombic S₈.", "The gap in r²SCAN+rVV10 is typically 20 to 30% too narrow, by our tests."], "caution": "Some of these results are doubtful; see the notes after them.", "structure": {"cell": {"a": 7.247, "b": 10.397, "c": 6.853, "beta": 105.4}, "sites": [["Pb", "4e", 0.1389, 0.0809, 0.2805], ["Ge", "4e", 0.3187, 0.7055, 0.4916], ["S", "4e", 0.0573, 0.6785, 0.9135], ["S", "4e", 0.2312, 0.5064, 0.4135], ["S", "4e", 0.4862, 0.2187, 0.6902]], "relaxed_in": "r²SCAN+rVV10", "before_relaxation": {"source": "a calculated one from the Materials Project", "space_group": "P2_1/c", "cell": {"a": 7.399, "b": 10.517, "c": 6.899, "beta": 105.39}, "sites": [["Pb", "4e", 0.1317, 0.0808, 0.2788], ["Ge", "4e", 0.3155, 0.7084, 0.4916], ["S", "4e", 0.06, 0.676, 0.913], ["S", "4e", 0.229, 0.5107, 0.4183], ["S", "4e", 0.4928, 0.2223, 0.6929]]}}, "values": {"formation_energy_eV_per_atom": -0.545, "energy_above_hull_meV_per_atom": 0, "cohesive_energy_eV_per_atom": 3.82, "band_gap_eV": 2.14, "gap_is_direct": false, "least_direct_gap_eV": 2.29, "density_g_per_cm3": 5.02, "volume_Å3_per_atom": 24.89, "magnetic_order": "none", "formation_energy_with_spin_orbit_eV_per_atom": -0.496, "band_gap_with_spin_orbit_eV": 2.1, "least_direct_gap_with_spin_orbit_eV": 2.18, "dimensions_of_bonding": 2, "is_polar": false, "nearest_neighbours_Å": {"Ge–S": 2.19, "Pb–S": 2.77}, "neighbours": {"Pb": "5 S at 2.77 to 3.01 Å [2 more S at 3.45 to 3.54 Å]", "Ge": "4 S (2 at 2.19, 1 at 2.26 and 1 at 2.27 Å) [GeS₄ tetrahedron, angles 101 to 119°]", "S1": "1 Ge at 2.19 Å and 3 Pb (1 at 2.96 and 2 at 3.01 Å)", "S2": "1 Ge at 2.19 Å and 2 Pb at 2.77 and 2.91 Å", "S3": "2 Ge at 2.26 and 2.27 Å (103° apart)"}, "shortest_distances_of_other_pairs_Å": {"Ge–Ge": 3.55, "Pb–Ge": 3.59}, "lowest_mixture_of_other_formulas": [{"formula": "Pb2GeS4", "space_group": "P2_1/c", "share_of_atoms": 0.7, "formation_energy_eV_per_atom": -0.586, "structure_is_from": "the Materials Project"}, {"formula": "GeS2", "space_group": "I-42d", "share_of_atoms": 0.3, "formation_energy_eV_per_atom": -0.399, "structure_is_from": "the Materials Project"}], "energy_above_that_mixture_meV_per_atom": -14}, "measured": ["Measured: band gap 2.4 eV (monoclinic).", "Measured: band gap 2.57 eV (monoclinic).", "Measured: density 5.05 g/cm³ (monoclinic)."], "notes_on_the_results": {"notes": ["Through its 5 S, Pb shares edges with 2 Pb and 1 Ge, and corners with 4 Pb (Pb–S–Pb 109 to 137°) and 3 Ge. Through its 4 S, Ge shares an edge with 1 Pb, and corners with 3 Pb and 2 Ge (Ge–S–Ge 103°).", "The strongest bonds, judged by their lengths, form layers, and the shortest contact between those is Pb–S at 3.45 Å.", "Learned potentials relaxed some other structures of this formula and put them higher, and DFT didn't calculate them, so one may still be lower.", "No moments survive from a start with parallel spins.", "The band gap is indirect, from the zone-boundary point k = (0.5, 0, 0) to Γ. The least direct gap lies at Γ. Here k is in the reciprocal axes of the conventional cell."]}, "run_times": {"relaxation_and_ground_state": ["r²SCAN+rVV10 single point (20 atoms, 20 k-points, spin-polarised): 11 s on 16 vCPUs (AMD EPYC).", "r²SCAN+rVV10 single point (20 atoms, 12 k-points): 13 s on 4 vCPUs (AMD EPYC).", "r²SCAN+rVV10 relaxation, 2 runs (20 atoms): 14 s (90 k-points, 2 steps) and 22 s (20 k-points, 9 steps) on 16 vCPUs (AMD EPYC).", "r²SCAN+rVV10 single point with band energies, 3 runs (20 atoms, 20 k-points): from 8 s (bands at 11 k-points) to 13 s (bands at 69 k-points) on 16 vCPUs (AMD EPYC), summing to 31 s.", "r²SCAN+rVV10+SOC single point with band energies (20 atoms, 12 k-points, bands at 14 k-points): 19 s on 16 vCPUs (AMD EPYC).", "Together these used 27 vCPU-minutes."]}}